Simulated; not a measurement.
{"formula": "NiPdSe", "space_group": "Pnma", "property": "Bader charges", "method": {"name": "r²SCAN, with Bader's analysis of the density", "program": "our DFT code", "known_error": "In our tests on over 100 crystals, our DFT code's and VASP's mean charges of an element differed by 0.01 e in the median, and by about 0.3 e at most, in perchlorates, where our DFT code's match a calculation with all the electrons."}, "notes": ["A Bader charge is not an oxidation state: in a salt it's usually smaller, and in an alloy it also counts how the atoms share the space.", "Our own script averages the atoms' charges, and gives any maximum of the density on a bond between two like atoms of a non-metal or metalloid to those atoms.", "Electrons between the atoms, as in an electride, count as an atom's unless the density has a maximum there."], "values": {"mean_charges_e": {"Ni": 0.29, "Pd": 0.0, "Se": -0.3}, "mean_basin_volumes_Å3": {"Ni": 10.5, "Pd": 16.2, "Se": 17.4}}, "structure": {"cell": {"a": 8.309, "b": 3.567, "c": 5.958}, "sites": [["Ni", "4c", 0.1153, 0.25, 0.01], ["Pd", "4c", 0.418, 0.25, 0.8497], ["Se", "4c", 0.3421, 0.25, 0.2653]], "relaxed_in": "r²SCAN", "starting_structure": "a calculated one from the Alexandria database"}, "ground_state": {"method": "r²SCAN", "program": "our DFT code", "energy_above_hull_meV_per_atom": 71, "magnetic_order": "none"}, "run_times": {"this_property": ["Our DFT code, r²SCAN single point with Bader charges (12 atoms, 490 k-points): 42 s on 4 vCPUs (AMD EPYC)."]}}